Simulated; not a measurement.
{"formula": "Rb2LiCeI6", "space_group": "Fm-3m", "property": "orbital make-up of the electronic states", "method": {"name": "r²SCAN+U (U = 1 eV on Ce), with Löwdin's projections of the states", "program": "dft", "known_error": "We haven't tested it with a U on an f shell, and without a U another choice of orbitals often changes a share by 10 to 60% of itself, and typically moves a centre by 0.1 eV, or by 0.3 for an early metal's d and 0.7 for a metal's p."}, "notes": ["The DFT code projects the states on free atoms' orbitals, made orthogonal by Löwdin's method, and our own script averages over energy, so counts and shares are approximate.", "A shell's centre is the mean energy of the middle 80% of its filled states, over all its element's atoms, and its marks are the means around their 10% and 90% points. Its count includes its share of the bonds, so a formally empty shell has one too.", "Energies are from the valence-band top, and states are counted down to −12 eV, or −17 for Rb 4p, Ce 5d and I 5p. A shell may have gaps between its marks, so its centre is a mean and needn't be a level. Weight in a distant band can pull a mark far out, and the centre too.", "The U lowers the filled states of the shell that it acts on and raises the empty ones, so these figures depend on its size.", "The shares of the highest filled and the lowest empty state are means over any states that are degenerate with them. Those within 0.3 eV can differ, since a flatter band nearby can outweigh that state.", "The rest of the states lies in shells that aren't named, such as most elements' outer s, or in no orbital, as between the atoms. Most metals' empty p shells aren't projected on, so their neighbours' counts and shares take in part of that weight.", "The d shell of Ce is wide enough to take in part of the neighbours' states, so its weight in the filled states can be too high.", "These states are calculated without spin–orbit coupling, which would split Ce 4f, I 5p and Rb 4p.", "The remaining notes are on the crystal's structure and ground state.", "In our tests on UO₂, CeO₂ and CeF₃, the gap in r²SCAN+U was about 1 to 3 eV too narrow (against the measured gaps in Chen and Kaltsoyannis, J. Phys. Chem. C 126, 11426, 2022; Lukens et al., Chemical Science, 2023; and Itoh et al., Journal of Luminescence, 2009).", "r²SCAN+U can choose the wrong magnetic order, or give one to a crystal that really has none."], "caution": "The crystal's structure or ground state is in some doubt; see the notes after the results.", "values": {"filled_shells": {"Rb 4p": {"electrons_per_atom": 6.0, "centre_eV": -10.96, "lower_mark_eV": -11.0, "upper_mark_eV": -10.9}, "Ce 5d": {"electrons_per_atom": 1.8, "centre_eV": null, "lower_mark_eV": null, "upper_mark_eV": -1.4}, "Ce 4f": {"electrons_per_atom": 1.2, "centre_eV": -0.11, "lower_mark_eV": -1.1, "upper_mark_eV": 0.0}, "I 5p": {"electrons_per_atom": 5.5, "centre_eV": -1.64, "lower_mark_eV": -2.7, "upper_mark_eV": -0.8}}, "shares_within_0.3_eV_of_the_valence_band_top_percent": {"Ce 4f": 100}, "shares_within_0.3_eV_of_the_conduction_band_bottom_percent": {"Ce 4f": 95, "I 5p": 3, "the rest": 1}, "shares_of_the_highest_filled_state_percent": {"Ce 4f": 100}, "shares_of_the_lowest_empty_state_percent": {"Ce 4f": 97, "I 5p": 1, "the rest": 2}, "other_spins_edge_below_the_valence_band_top_eV": 0.45, "other_spins_edge_above_the_conduction_band_bottom_eV": 0.91, "top_and_bottom_have_opposite_spins": false}, "structure": {"cell": {"a": 12.137}, "sites": [["Rb", "8c", 0.25, 0.25, 0.25], ["Li", "4a", 0, 0, 0], ["Ce", "4b", 0.5, 0.5, 0.5], ["I", "24e", 0.2436, 0, 0]], "relaxed_in": "r²SCAN+U (U = 1 eV on Ce)", "starting_structure": "a calculated one from the Materials Project"}, "ground_state": {"method": "r²SCAN+U", "program": "dft", "energy_above_hull_meV_per_atom": 52, "magnetic_order": "ferromagnetic", "kind_of_order_is_decided_in_this_method": false}, "notes_on_the_results": {"notes": ["Part of Ce 5d lies far down, among the s bands, which pull its lower mark down to −10.5 eV, and can pull its centre too, which comes out at −2.87 eV, so neither is given as a value.", "The highest energy at which Rb 4p holds most of the states is −10.93 eV, and the next band begins 7.40 eV above that.", "The remaining notes are on the crystal's structure and ground state.", "The competing phase LiI in space group P6_3mc has its ions in tetrahedra, and isn't the usual form, which is rock salt.", "The magnetic order is undecided, since the lowest states are too close to rank with confidence. The spins lie 8.6 Å or more apart and hardly couple, so they would be paramagnetic at all but the lowest temperatures.", "The electrons with a U may settle in several states, and this is the lowest that a search found in this cell."]}, "run_times": {"this_property": ["r²SCAN+U single point with density of states (10 atoms, 4×4×4 k-mesh, 8×8×8 k-mesh for the density of states, spin-polarised): 74 s on 16 vCPUs (Intel Xeon)."]}}